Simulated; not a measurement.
{"material": "amorphous SiO₂/largely crystalline HfO₂ with an oxide layer of 50% Sc and 50% Te", "family": "dipole layers between amorphous silica and largely crystalline hafnia", "design": {"dopant": "Sc", "codopant": "Te", "share": 50}, "added_cations_1e14_per_cm2": {"Sc": 3.63, "Te": 3.63}, "method": "Learned potentials made this structure. NEP89 quenched the two films, and PET-MAD relaxed them, and then, with every mass set to 25 u, melted the middle of the stack at 5000 K, held it at 3200 K for 4.5 ps, cooled it to 1400 K in 9 ps and then to 100 K, and relaxed it. r²SCAN at 500 eV (PAW, Γ point, dipole correction) then relaxed it for up to 12 steps, towards 0.12 eV/Å. Atoms tagged 0 stayed where the potentials put them, and those tagged 2 moved as one body. The undoped stacks' and crystalline oxides' values were calculated beforehand in the DFT code, with the same PAW files. A threshold shift is the vacuum step of a blank, which is the same stack with a layer of HfO₂, less this stack's.", "check_against_measurements": "This method missed its check: for six elements, differences between mean shifts were 0.32 V off, where 0.25 was allowed and predicting no change gives 0.44. That supports a large change's direction, and not its size. The other quantities are unchecked. Measured with Sc alone, in other stacks: −0.05 V for a whole film of its oxide, with fixed charge taken out (Adachi et al., ECS Transactions 11(4), 157, 2007). No measured shift was compared for Te.", "limits": "There is no silicon channel, gate metal or fixed charge, and the layer was put at the interface by hand. The potentials have no explicit long-range electrostatics. PET-MAD's energies favour large dipoles more than r²SCAN's do, so it probably exaggerates differences between layers. The slab's free faces can set its gap. The melt's height is fixed by an assumed volume for each oxide, which the added thickness mostly repeats.", "note": "This is one small glass. Its step scatters from glass to glass by 0.6 to 1.2 V, depending on the layer, so only the mean of many is a prediction. A state's shares are as the DFT code divides it among the atoms, and another division would give other shares.", "zero_of_the_shifts": "The blank only adds HfO₂ to HfO₂, which should shift nothing, yet its vacuum step lies 0.26 ± 0.05 V from that of the stack with no layer, for an unknown cause. So the zero of these shifts is unsure by about that much, and those from the blank were mostly more negative than the measured ones.", "threshold_shift_of_all_cells_V": {"mean": -0.511, "standard_error": 0.065, "cells": 126, "mean_from_the_stack_with_no_layer": -0.248}, "r2SCAN": {"vacuum_step_hafnia_less_silica_eV": -0.303, "slab_gap_eV": 2.582, "highest_filled_state_shares": {"O": 0.75, "Si": 0.0, "Hf": 0.03, "Sc": 0.02, "Te": 0.2}, "lowest_empty_state_shares": {"O": 0.43, "Si": 0.02, "Hf": 0.0, "Sc": 0.02, "Te": 0.53}, "threshold_shift_V": -1.125, "largest_force_left_eV_per_angstrom": 0.081, "dopants": {"Sc": {"effective_coordination_number": 5.64, "oxygen_bond_angstrom": 2.139, "share_of_its_oxygens_on_Si": 0.17, "share_of_its_oxygens_on_Hf": 0.67}, "Te": {"effective_coordination_number": 3.4, "oxygen_bond_angstrom": 1.919, "share_of_its_oxygens_on_Si": 0.21, "share_of_its_oxygens_on_Hf": 0.57}}, "Si_O_Si_bridges": 43, "oxygens_on_one_Si": 10, "O_O_bonds": 0}, "structure_from_the_learned_potentials": {"cell_angstrom": [10.5, 10.5, 29.0], "elements": "O Si Si Si O O O Si O O O Si Si O Si O Si Si Si O Si O O Si O O O Si Si O O O O O Si O O Si O O Si O O O O Si O O Si O O O O Si O Si O O O Si Si O O Si O O O O O O O O O O O O O O O Hf O O O Hf O O O Hf O O Hf O Hf O O O O Hf O O O Hf O O Hf O O Hf Hf Hf O O O Hf O Hf O O O O O Hf Hf Hf Hf O O O Hf Hf O O Hf O O O Hf Hf Hf O Hf O O O O Sc O O O O Te O Te O O Te O O O Sc Sc O Sc Te O O", "tags": "0011110000011011100100011010011000111010011111001101010011111000110111101221211111121212122121112112222112212112212122121212211112221222112122211111111111111111111111", "positions_angstrom": [[3.377, 3.662, 5.685], [4.443, 4.417, 6.669], [7.151, 6.555, 8.882], [8.647, 0.102, 14.832], [6.06, 1.224, 12.531], [0.041, 6.062, 11.545], [4.053, 10.207, 8.134], [3.452, 9.07, 7.131], [10.32, 10.194, 5.498], [0.429, 7.787, 6.782], [9.6, 4.135, 6.996], [0.756, 9.581, 14.279], [4.008, 0.378, 9.584], [0.727, 4.237, 5.041], [6.633, 1.13, 11.064], [5.502, 0.785, 9.959], [0.302, 7.554, 10.993], [1.226, 7.245, 8.13], [0.24, 4.218, 8.115], [2.138, 6.804, 14.293], [5.361, 7.169, 6.613], [0.87, 9.965, 7.953], [9.397, 2.346, 5.008], [2.553, 9.232, 11.97], [2.021, 3.722, 10.154], [4.699, 8.564, 6.226], [0.496, 1.423, 9.924], [9.644, 3.925, 5.409], [10.428, 0.563, 8.628], [1.812, 7.915, 11.433], [9.182, 10.158, 9.116], [4.219, 6.012, 6.546], [7.773, 5.666, 7.641], [6.551, 6.678, 5.621], [3.434, 3.268, 9.474], [6.06, 4.528, 12.429], [10.06, 3.764, 9.489], [0.819, 9.331, 6.453], [3.184, 1.714, 9.251], [2.749, 7.837, 7.968], [1.814, 3.294, 5.888], [7.917, 7.813, 9.61], [4.43, 7.726, 15.254], [7.573, 10.275, 10.997], [7.914, 1.543, 14.797], [3.07, 8.068, 14.497], [6.019, 4.172, 6.276], [0.948, 5.666, 8.226], [8.545, 9.203, 10.256], [3.258, 10.059, 10.778], [9.992, 1.498, 7.375], [8.439, 4.622, 11.963], [1.41, 1.772, 5.477], [7.115, 4.233, 11.145], [2.364, 9.515, 6.002], [7.235, 5.285, 6.131], [3.625, 8.71, 13.073], [4.472, 3.488, 10.728], [0.389, 7.734, 9.401], [0.594, 2.968, 10.457], [9.967, 4.804, 12.401], [4.112, 3.984, 8.193], [5.928, 7.349, 8.141], [10.37, 1.303, 5.794], [6.833, 5.384, 10.006], [1.487, 5.507, 16.662], [1.483, 3.366, 7.486], [9.625, 8.624, 11.356], [1.415, 10.011, 12.836], [0.238, 3.391, 11.979], [2.142, 9.296, 15.247], [8.346, 4.826, 5.015], [1.882, 6.698, 20.289], [3.414, 5.302, 22.175], [10.412, 0.051, 22.172], [8.777, 1.394, 20.419], [6.912, 7.829, 21.985], [3.864, 9.073, 17.624], [3.593, 6.663, 18.262], [2.027, 9.919, 17.626], [5.229, 6.728, 20.366], [1.474, 1.334, 20.322], [6.416, 3.43, 15.454], [10.413, 3.828, 23.56], [5.17, 9.308, 20.051], [8.662, 2.534, 23.932], [6.286, 3.445, 18.203], [1.663, 1.165, 22.454], [5.42, 1.46, 16.627], [5.162, 7.787, 23.94], [3.414, 3.826, 23.557], [3.634, 3.911, 18.564], [5.165, 1.164, 22.454], [3.321, 0.912, 18.509], [0.03, 6.175, 18.796], [5.136, 1.649, 20.24], [3.412, 2.575, 21.971], [0.161, 8.024, 19.617], [8.758, 8.7, 19.227], [1.667, 4.974, 23.991], [3.413, 0.048, 22.169], [8.663, 6.42, 22.472], [1.662, 2.534, 23.925], [8.397, 10.147, 16.342], [0.376, 6.384, 15.305], [8.663, 10.231, 23.988], [10.414, 5.304, 22.179], [6.902, 7.879, 19.859], [10.412, 9.084, 23.567], [3.147, 2.436, 19.863], [9.146, 6.52, 16.476], [5.163, 2.533, 23.926], [10.406, 2.579, 21.973], [8.712, 5.44, 18.542], [5.164, 4.973, 23.99], [10.423, 2.592, 19.863], [10.404, 7.831, 21.986], [8.66, 7.788, 23.947], [8.052, 9.519, 13.759], [6.912, 2.577, 21.972], [6.383, 8.857, 17.896], [8.662, 1.167, 22.457], [7.089, 2.426, 19.881], [5.165, 6.416, 22.468], [6.914, 3.826, 23.56], [0.36, 8.719, 17.643], [7.06, 0.961, 18.552], [5.611, 10.099, 14.843], [5.228, 0.103, 18.439], [3.413, 9.082, 23.564], [6.915, 5.302, 22.177], [1.664, 10.229, 23.985], [5.165, 7.37, 17.097], [5.162, 10.229, 23.986], [1.66, 7.788, 23.939], [8.665, 4.975, 23.992], [1.989, 5.272, 18.621], [3.58, 7.955, 19.894], [6.913, 9.082, 23.566], [1.456, 1.083, 16.624], [1.663, 6.417, 22.468], [6.914, 0.049, 22.172], [3.411, 7.827, 21.983], [8.413, 6.477, 20.374], [7.079, 6.588, 18.145], [8.472, 8.42, 17.188], [9.545, 1.738, 17.756], [6.964, 7.571, 15.534], [10.418, 8.237, 14.508], [5.478, 5.447, 16.482], [4.89, 3.547, 16.841], [0.88, 3.39, 18.07], [0.252, 2.511, 16.517], [10.057, 5.078, 13.99], [8.682, 3.797, 19.682], [4.179, 4.232, 12.494], [4.146, 2.866, 13.709], [1.896, 9.181, 19.575], [1.604, 3.902, 20.192], [7.569, 2.052, 16.855], [5.825, 1.603, 14.412], [10.25, 0.327, 14.567], [7.435, 5.281, 15.771], [6.357, 8.622, 14.028], [8.499, 4.077, 16.916], [7.211, 2.662, 10.679]]}, "structure_after_r2SCAN": {"cell_angstrom": [10.5, 10.5, 29.0], "elements": "O Si Si Si O O O Si O O O Si Si O Si O Si Si Si O Si O O Si O O O Si Si O O O O O Si O O Si O O Si O O O O Si O O Si O O O O Si O Si O O O Si Si O O Si O O O O O O O O O O O O O O O Hf O O O Hf O O O Hf O O Hf O Hf O O O O Hf O O O Hf O O Hf O O Hf Hf Hf O O O Hf O Hf O O O O O Hf Hf Hf Hf O O O Hf Hf O O Hf O O O Hf Hf Hf O Hf O O O O Sc O O O O Te O Te O O Te O O O Sc Sc O Sc Te O O", "tags": "0011110000011011100100011010011000111010011111001101010011111000110111101221211111121212122121112112222112212112212122121212211112221222112122211111111111111111111111", "positions_angstrom": [[3.377, 3.662, 5.685], [4.443, 4.417, 6.669], [7.171, 6.571, 8.882], [8.926, 0.333, 14.804], [6.127, 1.278, 12.537], [0.158, 6.091, 11.509], [4.053, 10.207, 8.134], [3.452, 9.07, 7.131], [10.32, 10.194, 5.498], [0.429, 7.787, 6.782], [9.6, 4.135, 6.996], [1.026, 9.752, 14.29], [4.098, 0.42, 9.56], [0.727, 4.237, 5.041], [6.692, 1.178, 11.072], [5.588, 0.866, 9.917], [0.372, 7.607, 11.007], [1.226, 7.245, 8.13], [0.24, 4.218, 8.115], [2.433, 6.928, 14.296], [5.361, 7.169, 6.613], [0.87, 9.965, 7.953], [9.397, 2.346, 5.008], [2.693, 9.302, 11.955], [2.031, 3.741, 10.122], [4.699, 8.564, 6.226], [0.512, 1.429, 9.913], [9.644, 3.925, 5.409], [10.428, 0.563, 8.628], [1.858, 8.017, 11.468], [9.185, 10.166, 9.116], [4.219, 6.012, 6.546], [7.773, 5.666, 7.641], [6.551, 6.678, 5.621], [3.461, 3.29, 9.499], [6.146, 4.584, 12.408], [10.067, 3.76, 9.49], [0.819, 9.331, 6.453], [3.238, 1.737, 9.262], [2.749, 7.837, 7.968], [1.814, 3.294, 5.888], [7.931, 7.836, 9.595], [4.724, 7.939, 15.204], [7.592, 10.285, 11.005], [8.194, 1.773, 14.714], [3.342, 8.217, 14.465], [6.019, 4.172, 6.276], [0.948, 5.666, 8.226], [8.561, 9.214, 10.263], [3.383, 10.069, 10.729], [9.992, 1.498, 7.375], [8.546, 4.697, 11.996], [1.41, 1.772, 5.477], [7.231, 4.278, 11.172], [2.364, 9.515, 6.002], [7.235, 5.285, 6.131], [3.826, 8.785, 12.991], [4.48, 3.527, 10.764], [0.441, 7.764, 9.412], [0.617, 2.977, 10.454], [10.09, 4.86, 12.41], [4.112, 3.984, 8.193], [5.928, 7.349, 8.141], [10.37, 1.303, 5.794], [6.911, 5.409, 10.021], [1.76, 5.669, 16.638], [1.483, 3.366, 7.486], [9.649, 8.632, 11.35], [1.635, 10.17, 12.821], [0.301, 3.42, 11.979], [2.441, 9.461, 15.198], [8.346, 4.826, 5.015], [2.245, 6.936, 20.258], [3.782, 5.517, 22.135], [10.781, 0.266, 22.132], [9.148, 1.63, 20.372], [7.281, 8.044, 21.944], [4.242, 9.326, 17.57], [3.904, 6.925, 18.22], [2.415, 10.167, 17.607], [5.591, 6.936, 20.305], [1.842, 1.559, 20.272], [6.713, 3.695, 15.42], [10.782, 4.043, 23.52], [5.532, 9.532, 20.026], [9.03, 2.75, 23.892], [6.631, 3.69, 18.147], [2.031, 1.38, 22.414], [5.792, 1.682, 16.595], [5.531, 8.002, 23.9], [3.782, 4.042, 23.517], [4.025, 4.181, 18.58], [5.533, 1.379, 22.414], [3.701, 1.166, 18.458], [0.401, 6.414, 18.779], [5.51, 1.878, 20.187], [3.78, 2.791, 21.931], [0.558, 8.268, 19.579], [9.128, 8.875, 19.191], [2.035, 5.19, 23.951], [3.782, 0.264, 22.128], [9.032, 6.635, 22.431], [2.031, 2.749, 23.885], [8.669, 10.405, 16.315], [0.654, 6.519, 15.27], [9.032, 10.446, 23.948], [10.782, 5.519, 22.139], [7.246, 8.079, 19.822], [10.781, 9.299, 23.527], [3.512, 2.674, 19.83], [9.494, 6.773, 16.471], [5.532, 2.748, 23.886], [10.774, 2.795, 21.933], [9.085, 5.69, 18.514], [5.532, 5.188, 23.95], [10.793, 2.819, 19.84], [10.773, 8.046, 21.945], [9.029, 8.003, 23.906], [8.344, 9.737, 13.738], [7.28, 2.792, 21.932], [6.751, 9.07, 17.89], [9.031, 1.382, 22.417], [7.464, 2.668, 19.839], [5.534, 6.631, 22.428], [7.283, 4.042, 23.519], [0.733, 8.987, 17.631], [7.439, 1.217, 18.508], [5.937, 10.292, 14.884], [5.613, 0.348, 18.412], [3.782, 9.298, 23.523], [7.284, 5.518, 22.136], [2.033, 10.445, 23.945], [5.482, 7.624, 17.052], [5.531, 10.444, 23.946], [2.029, 8.003, 23.898], [9.034, 5.19, 23.952], [2.345, 5.499, 18.594], [3.944, 8.188, 19.88], [7.282, 9.297, 23.526], [1.842, 1.288, 16.534], [2.032, 6.632, 22.428], [7.283, 0.264, 22.132], [3.779, 8.042, 21.943], [8.718, 6.658, 20.324], [7.425, 6.78, 18.026], [8.818, 8.674, 17.167], [9.912, 1.988, 17.627], [7.264, 7.792, 15.477], [10.706, 8.394, 14.499], [5.709, 5.681, 16.472], [5.209, 3.78, 16.833], [1.346, 3.533, 18.042], [0.683, 2.738, 16.468], [10.286, 5.2, 13.972], [9.067, 4.015, 19.602], [4.284, 4.315, 12.517], [4.311, 2.982, 13.745], [2.291, 9.429, 19.551], [1.957, 4.147, 20.174], [7.933, 2.329, 16.8], [6.091, 1.808, 14.438], [10.542, 0.512, 14.576], [7.698, 5.565, 15.865], [6.652, 8.858, 13.994], [8.844, 4.331, 16.877], [7.312, 2.706, 10.71]]}, "run_times": ["melt and quench of 2 cells with the learned potential PET-MAD, 64 runs (166 atoms): 2,055 to 4,814 s each on 4 vCPUs (AMD EPYC, Intel Xeon).", "r²SCAN relaxation, 128 runs (166 atoms): 116 to 928 s each on 16 vCPUs (AMD EPYC, Intel Xeon).", "HSE06 single point, 4 runs (166 atoms): 445 to 542 s each on 16 vCPUs (AMD EPYC)."]}